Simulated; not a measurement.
{"guest": "N", "face": "ScSi(010)", "about": "N on the face and between the atoms under it. That bears on whether it gathers at the face of a growing film of ScSi, or is buried in it. The face was cut from the crystal with a = 3.98, b = 9.87, c = 3.66 Å, with Sc outermost.", "coverage": "3 N atoms in the cell, or 5.2 on each nm². One goes under the face while the others stay on their sites.", "method": "Plane-wave PAW DFT in VASP 6.6.1, with its usual datasets at 450 eV. rev-vdW-DF2 made the structures, from the proposals of the learned potential PET-MAD. RPBE, BEEF-vdW and r²SCAN+rVV10 are single points on those, with all lengths scaled to each one's own lattice. The face is an ideal one, in a small cell with no other defect, and energies are electronic unless they say otherwise. The slab is Sc24Si24, 12.5 Å thick with its lowest 16 atoms held, in a cell of 0.58 nm² by 26.1 Å. Its k-mesh is 3×3 for structures and 4×4 shifted for energies, which are extrapolated from a Gaussian smearing of 0.2 eV, and have a dipole correction. The slab's runs have no spin, and each state was tested for a magnet from one start in rev-vdW-DF2. Against rev-vdW-DF2's, lengths are +1.2% in RPBE, +0.1% in BEEF-vdW, +0.2% in r²SCAN+rVV10. A depth is measured from the surface that a ball of radius 4 Å traces as it rolls over the film's nuclei. An atom is on the face where that is negative, shallow down to 2.15 Å, and deep from there to 4.3 Å.", "search": "PET-MAD relaxed 64 layers on the lone atom's sites, and DFT 3 of them. The layer is the lowest whose atoms all stay apart and on the face. The atom that goes under is PET-MAD's most weakly bound, among those whose removal moves no other by over 0.9 Å, if there are any. PET-MAD relaxed 444 starts of that atom, on the face and under it, and found 41 minima that leave the other atoms on their sites. DFT relaxed the lowest few of each zone. A zone's state is the lowest that ended there. Any structure in which whole planes of the film had slid was set aside, even if lower, since these values are for the unfaulted film. PET-MAD then tried 96 bands between near minima, and 48 pushes of the atom. A top is the highest saddle that DFT converged on the lowest route that was found between two states, and was followed down on both sides. A route may begin at any site on the face whose depth is less than −0.8 Å, since moves along the face are taken to be easier. A lower state or route may exist, and a hop this near the face needn't have the bulk's barrier. Last, as a test, each buried state with a film atom over 0.6 Å off its clean site was shaken at random, by about 0.08 Å an atom, and relaxed again. One such shake can miss an unstable state.", "known_errors": ["Our check against measurements, mostly quoted ones, had only lone atoms in pure metals, with no halogen and only two on a lattice site. It added the interstitials' zero-point energies. For the deepest H's energy against the enthalpy of solution in the bulk, in 14 cases (H), rev-vdW-DF2 was off by a mean 0.11 eV (24% of their mean size), and by 21% in the changes between them, which met our mark. The first figure is 42% in RPBE, 52% in BEEF-vdW and 23% in r²SCAN+rVV10. For the face's state against the deepest, beside the enthalpy of segregation, in 15 cases (C, S, Si and H), rev-vdW-DF2 was off by a mean 0.29 eV (23% of their mean size), and by 56% in the changes between them, which missed our mark. The first figure is 25% in RPBE, 25% in BEEF-vdW and 30% in r²SCAN+rVV10. Those on a lattice site were off by 0.70 eV (50%) and 0.75 eV (79%), against measurements that we had marked beforehand as weak.", "For the barriers against measured ones, most of which are of diffusion in the bulk and were set beside the inner hop's, in 15 cases (C, H, N and O), rev-vdW-DF2 was off by a mean 0.24 eV (18% of their mean size), and by 34% in the changes between them, which missed our mark. The first figure is 17% in RPBE, 19% in BEEF-vdW and 19% in r²SCAN+rVV10.", "In random samples, the differences between a case's states and tops moved by a mean 0.01 eV (1% of their mean size) and at most 0.10 eV, in 174 cases, with two more k-points each way in rev-vdW-DF2. Lone atoms' formation energies then moved by a mean 0.01 eV (1% of their mean size) and at most 0.14 eV, in 171 cases. The Bader charges' grid wasn't tested.", "Our DFT code, a second code with its own datasets, differed on the energies between states and tops by a mean 0.02 eV (1% of their mean size) and at most 0.14 eV, in 122 cases, and in r²SCAN+rVV10 by a mean 0.02 eV (1% of their mean size) and at most 0.15 eV, in 122 cases. It didn't repeat the formation energies.", "On lattice sites, a larger slab moved those differences in rev-vdW-DF2 by a mean 0.11 eV (13% of their mean size) and at most 0.53 eV, in 18 cases, and the formation energies by a mean 0.09 eV (5% of their mean size) and at most 0.59 eV, in 20 cases.", "Between the atoms, a larger slab moved those differences in rev-vdW-DF2 by a mean 0.08 eV (4% of their mean size) and at most 0.37 eV, in 9 cases, and the formation energies by a mean 0.05 eV (4% of their mean size) and at most 0.20 eV, in 9 cases.", "With three times the starts, on the same potential, 1 of 119 states and 1 of 15 tops were new or over 0.05 eV lower."], "states": {"on the face": {"mean_formation_energy_eV": {"from": "NH3 less 3/2 H2, in the gas", "rev-vdW-DF2": -0.17, "RPBE": 0.24, "BEEF-vdW": -0.04, "r²SCAN+rVV10": -0.07, "range": "0.41 eV, 315% of their mean size", "signs": "differ"}, "in_rev-vdW-DF2": {"depth_Å": -1.39, "height_over_the_clean_face's_outermost_atoms_Å": 0.88, "nearest_neighbours_Å": {"Si": [1.76], "Sc": [2.14, 2.14]}, "nearest_other_guest_Å": 3.26, "bader_charge_e": -1.8, "largest_move_of_a_film_atom_Å": 0.38, "strain_energy_of_the_film_without_its_guests_on_the_structures_mesh_eV": 1.5, "wavenumbers_cm-1": "309 373 609", "it_and_its_neighbours_Å": "N 0.00 0.00 0.88; Si 0.00 0.66 -0.75; Sc -1.80 -1.00 0.29; Sc 1.80 -1.00 0.29; N 3.98 -1.12 0.69; N 0.00 3.26 0.84"}}, "shallow": {"energy_over_that_on_the_face_eV": {"rev-vdW-DF2": 0.44, "RPBE": 0.55, "BEEF-vdW": 0.6, "r²SCAN+rVV10": 0.44, "range": "0.16 eV, 32% of their mean size", "signs": "agree"}, "in_rev-vdW-DF2": {"depth_Å": 0.78, "height_over_the_clean_face's_outermost_atoms_Å": -1.0, "nearest_neighbours_Å": {"Si": [1.75, 1.93], "Sc": [2.06, 2.07]}, "nearest_other_guest_Å": 2.67, "bader_charge_e": -2.05, "largest_move_of_a_film_atom_Å": 0.74, "strain_energy_of_the_film_without_its_guests_on_the_structures_mesh_eV": 1.63, "wavenumbers_cm-1": "355 481 749", "it_and_its_neighbours_Å": "N 0.00 0.00 -1.00; Si 1.30 0.17 0.16; Si 0.92 -1.29 -2.10; Sc -0.97 -1.39 0.18; Sc -1.03 0.57 -2.70; N 1.08 1.61 1.05; N 1.17 -1.46 0.90"}}, "deep": {"energy_over_that_on_the_face_eV": {"rev-vdW-DF2": -0.22, "RPBE": -0.01, "BEEF-vdW": 0.01, "r²SCAN+rVV10": -0.16, "range": "0.23 eV, of values near zero", "signs": "too near zero to tell"}, "in_rev-vdW-DF2": {"depth_Å": 3.06, "height_over_the_clean_face's_outermost_atoms_Å": -3.31, "nearest_neighbours_Å": {"Si": [1.84], "Sc": [2.14, 2.14, 2.17, 2.29]}, "nearest_other_guest_Å": 4.34, "bader_charge_e": -1.87, "largest_move_of_a_film_atom_Å": 0.35, "strain_energy_of_the_film_without_its_guests_on_the_structures_mesh_eV": 1.05, "wavenumbers_cm-1": "354 467 523", "it_and_its_neighbours_Å": "N 0.00 0.00 -3.31; Si 0.00 -1.40 -2.13; Sc 2.00 0.31 -2.62; Sc -2.00 0.31 -2.62; Sc 0.00 -1.55 -4.84; Sc 0.00 1.84 -4.67; N 0.00 -1.59 0.73; N 0.00 -4.56 0.92"}}}, "barriers": {"rates": "By transition-state theory for one atom, at kT/h over the highest in free energy of the top and the two states, with no tunnelling or count of equivalent paths. Only that atom vibrates, harmonically and as in rev-vdW-DF2, with modes under 50 cm⁻¹ raised to that. At a top it has the two modes across its own motion.", "°C": [200, 300, 400], "from the face to the shallow state": {"route": "PET-MAD's route has 2 saddles, of which DFT tried the highest 2. DFT tried the tops of 3 routes.", "inward": {"barrier_eV": {"rev-vdW-DF2": 0.51, "RPBE": 0.63, "BEEF-vdW": 0.68, "r²SCAN+rVV10": 0.55, "range": "0.17 eV, 29% of their mean size"}, "rev-vdW-DF2_zero_point_change_to_the_top_eV": 0.0, "rev-vdW-DF2_prefactor_at_300_°C_per_s": "5.0e+12", "log10_rate_constant_per_s": {"rev-vdW-DF2": [7.3, 8.2, 8.9], "RPBE": [6.0, 7.2, 8.0], "BEEF-vdW": [5.4, 6.7, 7.6], "r²SCAN+rVV10": [6.9, 7.9, 8.6], "range": [1.9, 1.5, 1.3]}}, "outward": {"no_single_barrier_or_rate": "In rev-vdW-DF2 on the structures' mesh, the route passes a minimum 0.40 eV under this state, at a depth of 0.0 Å, from which it has to climb 0.30 eV. That minimum would hold the atom, and the top's height wouldn't give the time that this way takes.", "top_over_this_state_eV": {"rev-vdW-DF2": 0.07, "RPBE": 0.08, "BEEF-vdW": 0.08, "r²SCAN+rVV10": 0.11, "range": "0.04 eV, of values near zero"}}, "top_in_rev-vdW-DF2": {"depth_Å": 0.61, "height_over_the_clean_face's_outermost_atoms_Å": -0.85, "nearest_neighbours_Å": {"Si": [1.73], "Sc": [2.04, 2.05, 2.27]}, "nearest_other_guest_Å": 2.69, "bader_charge_e": -1.88, "largest_move_of_a_film_atom_Å": 0.68, "strain_energy_of_the_film_without_its_guests_on_the_structures_mesh_eV": 1.51, "wavenumbers_cm-1": "503 760", "it_and_its_neighbours_Å": "N 0.00 0.00 -0.85; Si 1.42 0.05 0.14; Sc -0.82 -1.55 0.19; Sc -0.84 0.39 -2.68; Sc -0.51 2.01 0.09; N 1.29 1.49 1.07; N 1.31 -1.59 0.88"}, "minima_on_its_two_sides_in_rev-vdW-DF2": {"outer": {"is": "on the face", "depth_Å": -0.0, "eV_against_the_top_on_the_structures_mesh": -0.47}, "inner": {"is": "shallow", "depth_Å": 0.78, "eV_against_the_top_on_the_structures_mesh": -0.07}}}, "from the shallow state to the deep state": {"route": "PET-MAD's route has 6 saddles, of which DFT tried the highest 4. DFT tried the tops of 3 routes.", "inward": {"no_single_barrier_or_rate": "In rev-vdW-DF2 on the structures' mesh, the route passes a minimum 0.40 eV under this state, at a depth of 0.0 Å, from which it has to climb 1.02 eV. That minimum would hold the atom, and the top's height wouldn't give the time that this way takes.", "top_over_this_state_eV": {"rev-vdW-DF2": 0.6, "RPBE": 0.61, "BEEF-vdW": 0.61, "r²SCAN+rVV10": 0.69, "range": "0.09 eV, 14% of their mean size"}}, "outward": {"barrier_eV": {"rev-vdW-DF2": 1.26, "RPBE": 1.17, "BEEF-vdW": 1.2, "r²SCAN+rVV10": 1.28, "range": "0.11 eV, 9% of their mean size"}, "rev-vdW-DF2_zero_point_change_to_the_top_eV": -0.01, "rev-vdW-DF2_prefactor_at_300_°C_per_s": "6.0e+12", "log10_rate_constant_per_s": {"rev-vdW-DF2": [-0.5, 1.8, 3.4], "RPBE": [0.4, 2.6, 4.1], "BEEF-vdW": [0.1, 2.3, 3.9], "r²SCAN+rVV10": [-0.8, 1.6, 3.3], "range": [1.2, 1.0, 0.8]}}, "top_in_rev-vdW-DF2": {"depth_Å": 2.48, "height_over_the_clean_face's_outermost_atoms_Å": -2.84, "nearest_neighbours_Å": {"Si": [1.74], "Sc": [2.01, 2.04, 2.25]}, "nearest_other_guest_Å": 3.67, "bader_charge_e": -1.9, "largest_move_of_a_film_atom_Å": 0.44, "strain_energy_of_the_film_without_its_guests_on_the_structures_mesh_eV": 1.25, "wavenumbers_cm-1": "569 589", "it_and_its_neighbours_Å": "N 0.00 0.00 -2.84; Si -1.61 0.03 -2.19; Sc 0.73 1.86 -2.65; Sc 0.71 -1.89 -2.58; Sc -1.15 -0.01 -4.78; N -1.29 -0.08 0.59; N -1.33 -3.00 0.90"}, "minima_on_its_two_sides_in_rev-vdW-DF2": {"outer": {"is": "shallow", "depth_Å": 1.57, "eV_against_the_top_on_the_structures_mesh": -0.51}, "inner": {"is": "deep", "depth_Å": 3.32, "eV_against_the_top_on_the_structures_mesh": -0.63}}}}, "doubts": ["Some of these results are doubtful; see the notes after them."], "notes_on_the_results": {"doubts": ["The top before the shallow state isn't on PET-MAD's lowest route, which gave none in DFT, so it may be too high. Its highest saddle lay under one of the two states.", "The top before the shallow state may be too high, as another route couldn't be settled in DFT. Its highest saddle lay under one of the two states."]}, "run_times": ["rev-vdW-DF2 single points on a crystal at several volumes in VASP (4 atoms): 665 s on 16 vCPUs (AMD EPYC).", "RPBE single points on a crystal at several volumes in VASP (4 atoms): 237 s on 16 vCPUs (AMD EPYC).", "BEEF-vdW single points on a crystal at several volumes in VASP (4 atoms): 801 s on 16 vCPUs (Intel Xeon).", "r²SCAN+rVV10 single points on a crystal at several volumes in VASP (4 atoms): 716 s on 16 vCPUs (Intel Xeon).", "a search with the learned potential PET-MAD, 9 runs (48 to 51 atoms): 8 to 3,600 s each on 16 vCPUs (AMD EPYC, Intel Xeon).", "rev-vdW-DF2 relaxation of a slab in VASP, with the learned potential PET-MAD choosing the steps, 20 runs (48 to 51 atoms): 460 to 1,546 s each on 16 vCPUs (AMD EPYC, Intel Xeon).", "rev-vdW-DF2 single point on a slab in VASP, with Bader's charges by critic2, 10 runs (48 to 51 atoms): 333 to 620 s each on 16 vCPUs (AMD EPYC, Intel Xeon).", "RPBE, BEEF-vdW and r²SCAN+rVV10 single points on a slab in VASP, 6 runs (48 to 51 atoms): 854 to 1,944 s each on 16 vCPUs (AMD EPYC).", "rev-vdW-DF2 test for spin in VASP (48 atoms): 1,075 s on 16 vCPUs (Intel Xeon).", "rev-vdW-DF2 test for spin, force constants of a guest, and single point without it in VASP, 6 runs (51 atoms): 1,731 to 4,058 s each on 16 vCPUs (AMD EPYC, Intel Xeon).", "rev-vdW-DF2 search for a saddle in VASP, with the learned potential PET-MAD choosing the steps, 13 runs (51 atoms): 812 to 1,663 s each on 16 vCPUs (AMD EPYC, Intel Xeon).", "rev-vdW-DF2 band between two minima in VASP, with the learned potential PET-MAD choosing the steps, 3 runs (51 atoms): 1,040 to 5,039 s each on 32 vCPUs (AMD EPYC, Intel Xeon).", "rev-vdW-DF2 relaxations from a saddle's two sides in VASP, with the learned potential PET-MAD choosing the steps, 4 runs (51 atoms): 1,452 to 2,617 s each on 16 vCPUs (AMD EPYC, Intel Xeon).", "rev-vdW-DF2 relaxation of a molecule, and its single points in four functionals, in VASP, 2 runs (2 to 4 atoms): 132 to 197 s each on 16 vCPUs (AMD EPYC, Intel Xeon)."]}